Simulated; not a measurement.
{"step": "Ti(CH3NCH2)(N(CH3)2)* → Ti(N(CH3)2)* + CH3NCH2*", "covered_by": "C*, 12 in the cell, or 8.6 a nm²", "face": "Al₃Ti(110)", "about": "Part of a network of reactions for the thermal atomic layer deposition of Al3Ti on itself. The slab was cut from the crystal at rev-vdW-DF2's lattice (a = 3.833, c = 8.610 Å), and is 8.1 Å thick, with its lowest 57% of atoms held and Al outermost. In rev-vdW-DF2 it had the lowest surface energy of 23 endings of 9 low-index faces that aren't polar, each in its smallest cell, at chemical potentials midway between those of the film's equilibria with its two neighbouring solids. In rev-vdW-DF2's tests of this slab with Cl, CO and an adatom, a finer k-mesh than the energies' moved an energy of adsorption by up to 0.03 eV (1.9%), a wider cell (where the site was the same) by 0.007 eV (0.5%), and more held layers by 0.07 eV (4.5%), where the percentages are of those energies' mean size.", "method": "Plane-wave PAW DFT in our DFT code. rev-vdW-DF2 made the structures and vibrations, from starts that learned potentials proposed, and r²SCAN+rVV10, optB88-vdW and RPBE are single points on those structures. optB88-vdW is close kin to rev-vdW-DF2, so their agreement shows little. RPBE has no dispersion, so it binds large fragments too weakly, to the slab and to each other. A star marks what is adsorbed. Energies are electronic, with no zero-point energy unless they say so. PET-MAD ran with D3 dispersion. The slab is Al66Ti18, with its lowest 48 atoms held, in a cell of 1.40 nm² by 25 Å, with a dipole correction. Its k-mesh is 2×2 shifted for structures and 3×3 shifted for energies, which are extrapolated from a Gaussian smearing of 0.2 eV. Each energy had a search for lower electronic states. rev-vdW-DF2's also tested for a magnet, and the other methods have spin only where it found one. In a bond or a structure the slab's atoms are marked (s) and the layer's (l), and z is from the slab's highest atom under the layer alone. Atoms count as bonded within 1.22 times the sum of their covalent radii plus 0.1 Å, and hollows of different stacking aren't told apart. Wavenumbers are with the slab held still, so by the reduced mass the stretch of a bond to one of its atoms is too low, by up to about half where that atom is much the lighter. The layer is held still too, so the stretch of a heavy atom's bond to one of its light atoms can be several times too low. The layer's copies are spectators, and whatever the equation names is added to them. Every structure has that same count, which stay whole on the slab but are arranged anew, and its energy is taken against the layer alone, as its own search arranged it, which needn't be the lowest way. What is added can squeeze the spectators into the rest of a small cell, which can cost more than on a wide face at this coverage. Only a metal atom that is added, bare or in a complex, may bond to spectators, and not if one of its ligands is their like. Any other bond to one counts as another species, and so as another step. Whether such a layer would form, or last at a process's temperature, isn't tested here. Each reactant and product is at its lowest found, in a cell of its own with the whole layer.", "the_layer_alone_in_rev-vdW-DF2": {"copies_by_their_bonds": {"C to 4 Al and 1 Ti": 6, "C to 4 Al and 2 Ti": 3, "C to 3 Al and 1 Ti": 2, "C to 3 Al and 2 Ti": 1}, "copies_under_a_slab_atom": 6, "it_rebuilds_the_face": "It moves atoms of the slab by up to about 1.6 Å."}, "search": "The learned potential PET-MAD began 18 scans and 40 guesses with the bonds half made, tried tops in 64 further arrangements of the spectators, and refined the lowest. DFT tried 2 of its lowest paths, and a lower one may exist. Moves between sites, of the spectators too, are taken to be faster than the step.", "known_errors": ["Against 15 barriers of small molecules on Ru, Rh, Ir and NiAl, derived from measurements (three are those of functionals that match molecular beams, one of them RPBE), the mean absolute error was 0.41 eV (46% of the mean size) in rev-vdW-DF2, 0.50 (55%) in r²SCAN+rVV10, 0.35 (39%) in optB88-vdW and 0.16 (18%) in RPBE. On average rev-vdW-DF2 put the 7 from the gas 0.56 eV (77%) too low, the 5 splittings on the surface 0.29 eV (31%) too low and the 3 recombinations 0.28 eV (22%) too high. In rev-vdW-DF2, 29 differences between them of over 0.2 eV (0.87 on average) were 58% off, and 86% had the right sign. So rev-vdW-DF2 missed our pass mark (0.2 eV and 25%, with differences under 50% off and 85% right in sign). RPBE met it. Trends between faces are barely tested. No measured case had a halogen, a precursor or a large ligand, or was on Mo or a silicide.", "In all 26 whole reactions that were checked against tabulated enthalpies (of metal halides, carbonyls and RuO₄), all four methods put the way from the gaseous precursor to the film too far uphill, by a mean 1.6 to 1.9 eV a molecule (47% to 57% of the mean size). Their spread doesn't show this error, and how it's shared among the steps is unknown.", "That check is of clean faces. Among spectators only two values were checked, water's binding among O on Ru and CO's barrier to burning among O on Rh (with 0.44 of a layer, against the measured 0.5), and the mean absolute error was 0.18 eV (20% of the mean size) in rev-vdW-DF2, 0.33 (37%) in r²SCAN+rVV10, 0.18 (21%) in optB88-vdW and 0.27 (30%) in RPBE. These are too few for a pass.", "A lower arrangement may exist. A fragment that is no step's reactant has seldom had such a start.", "Of 161 random states and tops on covered faces, a search twice as long from another seed found one lower by over 0.1 eV for 29 (18%), by 1.12 eV at most, and only a higher one for 25. It found one for 1 of the 2 that had none.", "In 14 random cases with no spin in the narrower cells, VASP's r²SCAN+rVV10 gave the saddles' heights over their two ends within 0.008 eV of this program's on average (1.0% of their mean size), and 0.04 eV at worst."], "outcome": "The top is a saddle that was converged on DFT's forces, with a negative curvature along its mode. DFT relaxations from its two sides gave the structures before and after it. Those could stop at 0.05 eV/Å, so either may be a shelf and no true minimum.", "top_above_the_reactants_eV": {"covered": {"r²SCAN+rVV10": 1.76, "optB88-vdW": 1.59, "RPBE": 1.56}, "clean": {"rev-vdW-DF2": 1.63, "r²SCAN+rVV10": 1.77, "optB88-vdW": 1.57, "RPBE": 1.6}}, "top_above_the_products_eV": {"covered": {"r²SCAN+rVV10": 2.5, "optB88-vdW": 2.63, "RPBE": 2.65}, "clean": {"rev-vdW-DF2": 0.38, "r²SCAN+rVV10": 0.46, "optB88-vdW": 0.35, "RPBE": 0.22}}, "reaction_energy_eV": {"covered": {"rev-vdW-DF2": -0.81, "r²SCAN+rVV10": -0.73, "optB88-vdW": -1.03, "RPBE": -1.09, "range": "0.36 eV, 39% of their mean size (0.30 eV without RPBE)", "signs": "agree"}, "clean": {"rev-vdW-DF2": 1.25, "r²SCAN+rVV10": 1.31, "optB88-vdW": 1.22, "RPBE": 1.38}}, "rise_of_the_top_from_the_clean_face_eV": {"r²SCAN+rVV10": -1.5, "optB88-vdW": -1.18, "RPBE": -1.07, "signs": "agree"}, "rates": {"about": "By transition-state theory, at kT/h over the highest in free energy of the top and the two sides, with no tunnelling, diffusion or count of equivalent paths. Where two fragments meet, a constant is per site, and is to be multiplied by both coverages. The adsorbate's atoms vibrate harmonically on a rigid slab, with imaginary modes and those under 50 cm⁻¹ raised to that, which understates the entropy of what is loosely bound. They leave out the layer's own vibrations and the entropy of its arrangements.", "°C": [200, 300, 400], "forward": {"rev-vdW-DF2_zero_point_change_to_the_top_eV": -0.06, "rev-vdW-DF2_prefactor_over_the_top_at_300_°C_per_s": "2.2e+13", "log10_rate_constant_per_s": {"rev-vdW-DF2": [-3.4, -0.4, 1.7], "r²SCAN+rVV10": [-4.9, -1.7, 0.6], "optB88-vdW": [-3.1, -0.2, 1.9], "RPBE": [-2.8, 0.1, 2.1], "range": [2.1, 1.8, 1.5], "range_without_RPBE": [1.8, 1.5, 1.3]}}, "backward": {"rev-vdW-DF2_zero_point_change_to_the_top_eV": -0.03, "rev-vdW-DF2_prefactor_over_the_top_at_300_°C_per_s": "3.2e+12", "log10_rate_constant_per_s": {"rev-vdW-DF2": [-13.1, -8.6, -5.4], "r²SCAN+rVV10": [-13.8, -9.2, -6.0], "optB88-vdW": [-15.2, -10.4, -6.9], "RPBE": [-15.4, -10.5, -7.1], "range": [2.3, 1.9, 1.7], "range_without_RPBE": [2.1, 1.8, 1.5]}}}, "in_rev-vdW-DF2": {"apart": {"Ti(CH3NCH2)(N(CH3)2)*": "Ti to 4 Al; C to 1 Al; N to 1 Al (×2); Ti to a spectator's C (×2)", "Ti(N(CH3)2)*": "Ti to 4 Al and 1 Ti; N to 1 Al; Ti to a spectator's C (×2)", "CH3NCH2*": "C to 1 Al; N to 1 Al"}, "along_the_path": {"before": {"eV_against_the_top_on_the_structures_mesh": -0.82, "parting_Ti1–N5_Å": 2.1, "bonded": "Ti to 4 Al and 1 Ti; C to 1 Al; N to 1 Al (×2)"}, "top": {"eV_against_the_top_on_the_structures_mesh": 0.0, "parting_Ti1–N5_Å": 2.61, "bonded": "Ti to 5 Al and 1 Ti; C to 1 Al; N to 1 Al (×2)"}, "after": {"eV_against_the_top_on_the_structures_mesh": -0.79, "parting_Ti1–N5_Å": 4.25, "bonded": "Ti to 6 Al and 1 Ti; C to 1 Al; N to 1 Al (×2); Ti to a spectator's C"}}, "at_the_top": {"bonds_to_the_slab_Å": {"Ti1–Ti(s)": [2.67], "Ti1–Al(s)": [2.76, 2.77, 2.79, 2.96, 2.97], "C2–Al(s)": [2.1], "N5–Al(s)": [1.9], "N14–Al(s)": [1.93]}, "own_bonds_Å": {"Ti1–N5": 2.61, "C2–N5": 1.49, "N5–C6": 1.47, "Ti1–N14": 2.23, "C10–N14": 1.48, "N14–C15": 1.47}, "bader_charge_e": "not given, as its basins were doubtful", "work_function_eV": {"the_layer_alone": 4.08, "with_it": 3.52}, "moment_of_the_cell_μB": 0.55, "wavenumbers_cm-1": "60i 75 97 106 123 130 187 192 206 217 228 233 242 265 282 338 367 404 474 540 602 851 885 1018 1024 1071 1093 1095 1098 1127 1141 1202 1207 1371 1386 1395 1410 1414 1418 1425 1439 1447 1455 2858 2863 2882 2884 2905 2906 2927 2934 2970 2982 2984", "to_the_nearest_spectators_Å": ["Ti1–C(l) 3.09", "H4–C(l) 3.17", "C2–C(l) 3.71"], "structure_Å": "Ti1 0.00 0.00 0.06; C2 -3.37 -1.25 0.75; H3 -3.69 -1.31 1.81; H4 -3.49 -0.19 0.47; N5 -1.94 -1.65 0.65; C6 -1.60 -2.54 1.77; H7 -1.70 -2.01 2.74; H8 -2.26 -3.43 1.80; H9 -0.56 -2.89 1.68; C10 0.36 2.19 2.01; H11 0.58 1.49 2.84; H12 1.26 2.28 1.39; H13 0.17 3.19 2.46; N14 -0.80 1.73 1.22; C15 -1.96 1.60 2.10; H16 -2.87 1.37 1.51; H17 -2.14 2.54 2.65; H18 -1.83 0.79 2.84; Ti(s) -0.86 0.22 -2.46; Al(s) 1.71 -0.41 -2.33; Al(s) -1.35 -2.12 -1.09; Al(s) 1.39 2.10 -1.49; Al(s) 1.30 -2.39 -0.52; Al(s) -0.96 2.53 -0.53; Al(s) -4.90 -2.13 -0.39; C(l) 2.82 0.77 -0.93; C(l) -5.06 1.13 -1.96; C(l) -5.14 -4.00 -1.01"}}, "doubts": ["Some of these results are doubtful; see the notes after them."], "notes_on_the_results": {"doubts": ["Ti(CH3NCH2)(N(CH3)2)*, with the layer, moves an atom of the slab by about 1.88 Å, so it doesn't simply lie on the face as that was cut.", "Ti(CH3NCH2)(N(CH3)2)* on the clean face has a moment in r²SCAN+rVV10 that differs from rev-vdW-DF2's by over 2 μB, so that energy may include the slab's own magnetism.", "Ti(CH3NCH2)(N(CH3)2)* on the clean face had the program's warning on its electronic state: unconfirmed state.", "Ti(N(CH3)2)*, with the layer, moves an atom of the slab by about 1.97 Å, so it doesn't simply lie on the face as that was cut.", "Ti(N(CH3)2)* on the clean face had the program's warning on its electronic state: unconfirmed state.", "CH3NCH2*, with the layer, moves an atom of the slab by about 1.87 Å, so it doesn't simply lie on the face as that was cut.", "The top, with the layer, moves an atom of the slab by about 1.69 Å, so it doesn't simply lie on the face as that was cut.", "The clean face's top had the program's warning on its electronic state: unconfirmed state."]}, "run_times": ["a search for a fragment's layers with the learned potential PET-MAD (108 atoms): 3,898 s on 16 vCPUs (AMD EPYC).", "anneals by molecular dynamics, and relaxations with a learned potential, and not DFT (96 atoms): 71 s on one shared H100.", "relaxations with a learned potential, and not DFT (96 atoms): 2 s on one shared H100.", "rev-vdW-DF2 relaxation of a slab in our DFT code, 5 runs (96 atoms): 70 to 137 s each on 16 vCPUs (AMD EPYC).", "rev-vdW-DF2 single point on a slab in our DFT code, with a search for lower electronic states, 3 runs (96 atoms): 21 to 338 s each on 16 vCPUs (AMD EPYC, Intel Xeon).", "a search for a fragment's poses with the learned potential PET-MAD (102 atoms): 737 s on 16 vCPUs (AMD EPYC).", "a search for a step's saddles with the learned potential PET-MAD, 2 runs (102 to 114 atoms): 2,019 to 2,028 s each on 16 vCPUs (AMD EPYC, Intel Xeon).", "a search for a fragment's poses among spectators with the learned potential PET-MAD (114 atoms): 1,333 s on 16 vCPUs (AMD EPYC).", "rev-vdW-DF2 search for a saddle and its ends in our DFT code, with the learned potential PET-MAD choosing the steps (114 atoms): 1,415 s on 16 vCPUs (AMD EPYC).", "r²SCAN+rVV10 single point on a slab in our DFT code, with a search for lower electronic states (96 atoms): 292 s on 16 vCPUs (Intel Xeon).", "optB88-vdW single point on a slab in our DFT code, with a search for lower electronic states (96 atoms): 63 s on 16 vCPUs (Intel Xeon).", "RPBE single point on a slab in our DFT code, with a search for lower electronic states (96 atoms): 84 s on 16 vCPUs (Intel Xeon).", "rev-vdW-DF2 single point on a slab in our DFT code, with a search for lower electronic states (114 atoms): 198 s on 32 vCPUs (Intel Xeon).", "r²SCAN+rVV10 single point on a slab in our DFT code, with a search for lower electronic states (114 atoms): 319 s on 32 vCPUs (AMD EPYC).", "optB88-vdW single point on a slab in our DFT code, with a search for lower electronic states (114 atoms): 179 s on 32 vCPUs (Intel Xeon).", "RPBE single point on a slab in our DFT code, with a search for lower electronic states (114 atoms): 81 s on 32 vCPUs (AMD EPYC).", "rev-vdW-DF2 force constants of an adsorbate by finite differences in our DFT code, 3 runs (114 atoms): 1,016 to 1,059 s each on 16 vCPUs (AMD EPYC, Intel Xeon)."]}